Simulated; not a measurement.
{"material": "RhGa on ZnO(0001)", "family": "contacts to zinc oxide and gallium oxide", "design": {"semiconductor": "ZnO", "face": "(0001)", "contact": "RhGa"}, "name": "RhGa on ZnO(0001)", "semiconductor": "ZnO", "semiconductor_face": "(0001)", "contact": "RhGa", "contact_structure": "relaxed from COD 1540930", "contact_space_group": "Pm-3m", "spin": "none, so any magnetic order is left out", "terminating_element": null, "segregated_element": null, "method": "Periodic cells of alternating semiconductor and contact, each with two interfaces and its own orientation of the contact, which takes the strain. The learned potential PET-MAD chose each cell's endings and arrangement. Our DFT code then relaxed all but the semiconductor's middle in r²SCAN (PAW, 480 eV). A barrier joins r²SCAN's Fermi level to the bulk's HSE06 band edges through the electrostatic potential in that middle, with spin–orbit coupling in the valence edge. It is the named face's, and the interface energy is the mean of that face's and the opposite one's. The interface energy is against the bulk semiconductor and the strained contact, whose strain energy is the learned potential's, at the chemical potentials given, which are in the middle of any range that is left free, and against the pure element for any added atoms. That with no reservoir has each cell at the potentials that favour it least, of those that the two crystals allow. A relaxation has settled once its forces are under 0.12 eV/Å and the next step promises under 0.03 eV, or once they are under 0.35 eV/Å and two steps have gained under 0.03 eV.", "check_against_measurements": {"summary": "This method failed its comparison with measurements on such contacts. Against published electron barriers of 28 contacts on ZnO and β-Ga₂O₃, it was 0.57 eV off (root mean square), and 0.28 eV too low on average. The difference between two contacts was 0.75 eV off, which is worse than the 0.25 eV of predicting none, as it makes barriers vary with the metal far more than measured ones do. Compounds and interface energies are unchecked. That comparison came before the search was made to favour stoichiometric faces, and a rerun of most of its cases was still worse than predicting none. The calculated gaps of ZnO and β-Ga₂O₃ are only 2.50 and 4.19 eV, against a measured 3.35 (as quoted in Allen's thesis, University of Canterbury, 2008) and 4.88 (as quoted by Mock et al., Physical Review B 96, 245205, 2017), so hole barriers are probably too low. So these values are this method's, and aren't known to be a real contact's.", "properties": {}}, "notes": ["on this polar face the barrier is rough, as the potential's slope in the semiconductor's middle is followed in a straight line to the face", "every interface is clean and at 0 K; the search lets the outer 3 to 4 Å of each crystal mix, which for a reactive metal can take up most or all of the contact, as that may be only 11 Å thick", "the search is short and can miss the lowest arrangement, and the barriers have no image lowering or band bending", "the k-mesh is shifted to leave out the zone's centre, so states at a band's very edge aren't sampled; a negative barrier means that the Fermi level lies in the band, and its size is rough", "VASP supplied the band edges' small steps from the k-mesh to the true extrema, and the spin–orbit shift", "in choosing the cells, any more or less O than a stoichiometric face has was priced at whichever end of the semiconductor's range of chemical potentials favours it least", "the search could add or remove outer atoms, so the element that meets the contact needn't be the one that usually ends this face"], "caution": "Some of these results are doubtful; see the notes after them.", "electron_barrier_eV": -0.4, "hole_barrier_eV": 2.9, "hse06_band_gap_eV": 2.5, "interface_energy_J_per_m2": 1.5, "interface_energy_with_no_reservoir_J_per_m2": 1.87, "values_are": "means over the cells", "cells_without_a_result": 0, "barrier_standard_error_eV": 0.4, "barrier_standard_error_is": "from these cells' scatter", "chemical_potentials_against_the_elements_eV": {"Zn": -1.64, "O": -1.64, "Rh": -0.73, "Ga": -0.73}, "cells": [{"contact_face": "(111)", "contact_strains_percent": [0.9, 0.9], "area_angstrom2": 63.6, "formula": "Ga33O63Rh29Zn63", "electron_barrier_eV": -0.0, "hole_barrier_eV": 2.5, "interface_energy_J_per_m2": 1.5, "rough_electron_barrier_at_the_opposite_face_eV": 0.21, "k_mesh": [4, 4, 1], "largest_force_eV_per_angstrom": 0.075, "relaxation_settled": true, "thickest_mixed_layer_angstrom": 0.0, "contact_atoms": 62, "contact_atoms_over_3.6_angstrom_from_the_semiconductors": 45, "structure_from_the_learned_potential": {"lattice_angstrom": [[-1.619, 8.415, 0.0], [-6.478, -5.61, 0.0], [-1.372, 0.643, 37.889]], "species": ["Rh", "Rh", "Rh", "Rh", "Ga", "Ga", "Ga", "Ga", "Rh", "Rh", "Rh", "Rh", "Ga", "Ga", "Ga", "Ga", "Ga", "O", "O", "O", "O", "O", "O", "O", "Zn", "Zn", "Zn", "Zn", "Zn", "Zn", "Zn", "O", "O", "O", "O", "O", "O", "O", "Zn", "Zn", "Zn", "Zn", "Zn", "Zn", "Zn", "O", "O", "O", "O", "O", "O", "O", "Zn", "Zn", "Zn", "Zn", "Zn", "Zn", "Zn", "O", "O", "O", "O", "O", "O", "O", "Zn", "Zn", "Zn", "Zn", "Zn", "Zn", "Zn", "O", "O", "O", "O", "O", "O", "O", "Zn", "Zn", "Zn", "Zn", "Zn", "Zn", "Zn", "O", "O", "O", "O", "O", "O", "O", "Zn", "Zn", "Zn", "Zn", "Zn", "Zn", "Zn", "O", "O", "O", "O", "O", "O", "O", "Zn", "Zn", "Zn", "Zn", "Zn", "Zn", "Zn", "Zn", "O", "O", "O", "O", "O", "O", "Zn", "Zn", "O", "Zn", "Zn", "Zn", "Zn", "O", "Zn", "O", "O", "O", "O", "O", "Zn", "Zn", "Zn", "Zn", "O", "Zn", "Zn", "Rh", "Ga", "Ga", "Ga", "Ga", "Rh", "Rh", "Rh", "Rh", "Ga", "Ga", "Ga", "Ga", "Rh", "Rh", "Rh", "Rh", "Ga", "Ga", "Ga", "Ga", "Rh", "Rh", "Rh", "Rh", "Ga", "Ga", "Ga", "Ga", "Rh", "Rh", "Rh", "Rh", "Ga", "Ga", "Ga", "Ga", "Rh", "Rh", "Rh", "Rh", "Ga", "Ga", "Ga", "Ga"], "cartesian_positions_angstrom": [[-3.49, -0.614, -15.611], [-4.237, 3.583, -15.587], [-7.533, 0.864, -15.593], [-6.66, -3.407, -15.469], [-3.439, 6.004, -14.873], [-2.701, 1.76, -14.636], [-5.8, -1.24, -14.525], [-6.773, 3.159, -14.375], [-5.115, 1.201, -13.996], [-1.841, 4.17, -13.846], [-1.126, -0.07, -13.817], [-3.964, -2.953, -13.692], [-4.594, 3.252, -12.744], [-3.432, -0.305, -12.778], [-6.885, 0.227, -12.635], [-1.127, 2.172, -12.568], [-3.306, 5.765, -12.457], [-4.773, 2.9, -10.83], [-3.305, -0.043, -10.835], [-6.56, 0.032, -10.768], [-4.878, -2.788, -10.817], [-1.548, 2.66, -10.753], [-8.08, 2.813, -10.715], [-3.237, 5.647, -10.592], [-6.461, 1.956, -10.169], [-3.257, 1.82, -10.146], [-4.93, -0.988, -10.16], [-1.628, 4.558, -10.112], [-4.955, 4.754, -10.078], [-1.584, -0.819, -10.092], [-6.324, -3.807, -10.047], [-3.24, 1.864, -8.194], [-6.45, 1.874, -8.192], [-4.871, -0.923, -8.19], [-1.619, 4.648, -8.164], [-4.864, 4.679, -8.129], [-1.631, -0.918, -8.132], [-6.459, -3.737, -8.094], [-8.077, 2.789, -7.508], [-3.231, 5.616, -7.521], [-6.485, 0.01, -7.53], [-4.85, 2.804, -7.506], [-3.26, -0.001, -7.506], [-1.622, 2.781, -7.499], [-4.853, -2.776, -7.478], [-4.855, -2.796, -5.521], [-6.481, 0.003, -5.561], [-3.244, 0.004, -5.544], [-4.856, 2.805, -5.544], [0.004, -0.005, -5.54], [-1.623, 2.804, -5.538], [-3.234, 5.611, -5.551], [-6.477, -3.744, -4.9], [-1.619, 4.676, -4.901], [-4.866, -0.925, -4.894], [-6.476, 1.868, -4.898], [-1.621, -0.936, -4.902], [-3.24, 1.869, -4.893], [-4.852, 4.676, -4.899], [-6.478, -3.74, -2.929], [-1.619, 4.675, -2.929], [-4.858, -0.935, -2.929], [-6.478, 1.87, -2.929], [-1.619, -0.935, -2.929], [-3.239, 1.87, -2.929], [-4.858, 4.675, -2.929], [-4.858, -2.805, -2.296], [-6.478, 0.0, -2.296], [-3.239, 0.0, -2.296], [-4.858, 2.805, -2.296], [0.0, 0.0, -2.296], [-1.619, 2.805, -2.296], [-3.239, 5.61, -2.296], [-4.858, -2.805, -0.316], [-6.478, 0.0, -0.316], [-3.239, 0.0, -0.316], [-4.858, 2.805, -0.316], [0.0, 0.0, -0.316], [-1.619, 2.805, -0.316], [-3.239, 5.61, -0.316], [-6.478, -3.74, 0.316], [-1.619, 4.675, 0.316], [-4.858, -0.935, 0.316], [-6.478, 1.87, 0.316], [-1.619, -0.935, 0.316], [-3.239, 1.87, 0.316], [-4.858, 4.675, 0.316], [-6.478, -3.74, 2.296], [-1.619, 4.675, 2.296], [-4.858, -0.935, 2.296], [-6.478, 1.87, 2.296], [-1.619, -0.935, 2.296], [-3.239, 1.87, 2.296], [-4.858, 4.675, 2.296], [-4.858, -2.805, 2.929], [-6.478, 0.0, 2.929], [-3.239, 0.0, 2.929], [-4.858, 2.805, 2.929], [0.0, 0.0, 2.929], [-1.619, 2.805, 2.929], [-3.239, 5.61, 2.929], [-4.852, -2.805, 4.915], [-6.472, 0.01, 4.909], [-3.241, 0.0, 4.913], [-4.865, 2.807, 4.91], [0.007, -0.006, 4.911], [-1.616, 2.806, 4.932], [-3.236, 5.617, 4.914], [-6.464, -3.753, 5.518], [-1.61, 4.692, 5.517], [-4.863, -0.935, 5.522], [-6.475, 1.871, 5.544], [-1.617, -0.926, 5.522], [-3.255, 1.868, 5.518], [-4.851, 4.671, 5.521], [-1.61, 8.386, 8.172], [-1.618, -0.908, 7.513], [-4.833, 4.667, 7.511], [-6.472, 1.87, 7.532], [-1.594, 4.716, 7.516], [-3.272, 1.868, 7.518], [-4.871, -0.945, 7.508], [-1.616, 2.809, 7.958], [-4.83, -2.81, 8.102], [-6.451, -3.768, 7.52], [-3.257, -0.013, 8.11], [-6.445, 0.02, 8.18], [-4.882, 2.817, 8.173], [-3.237, 5.637, 8.095], [-1.616, 2.814, 9.942], [-6.449, -3.722, 10.6], [-3.306, -0.027, 10.103], [-4.794, -2.84, 10.093], [-6.423, 0.029, 10.182], [-3.23, 5.691, 10.089], [-4.892, 2.837, 10.175], [-4.881, -1.014, 10.868], [-3.231, 1.843, 10.619], [-1.643, 4.703, 10.611], [-4.777, 4.698, 10.824], [-6.477, -5.658, 10.173], [-1.67, -0.87, 10.831], [-6.469, 1.878, 11.088], [-1.598, 2.831, 12.427], [-6.468, -4.662, 13.002], [-4.041, 2.404, 12.999], [-7.233, -0.436, 12.997], [-3.219, -1.83, 12.951], [-2.396, 0.434, 13.838], [-6.454, 1.91, 13.739], [-3.279, 4.746, 13.821], [-5.584, -2.25, 13.825], [-2.396, 7.041, 14.487], [-4.829, 0.055, 14.491], [-5.655, 4.246, 14.492], [-1.591, 2.846, 14.779], [-6.408, -4.643, 15.574], [-4.055, 2.354, 15.567], [-7.276, -0.382, 15.57], [-3.215, -1.832, 15.522], [-6.455, 1.913, 16.33], [-3.228, 4.724, 16.335], [-5.633, -2.284, 16.343], [-2.399, 0.496, 16.342], [-1.595, 2.85, 17.261], [-4.83, 0.03, 17.227], [-2.424, 7.062, 17.241], [-5.63, 4.261, 17.237], [-7.264, -0.423, 18.099], [-4.025, 2.38, 18.09], [-6.451, -4.627, 18.105], [-3.216, -1.825, 18.042], [-2.402, 0.528, 18.941], [-5.655, -2.292, 18.942], [-3.205, 4.711, 18.939], [-6.458, 1.912, 18.904], [-1.587, 2.854, 19.85], [-4.841, 0.047, 19.777], [-2.403, 7.064, 19.798], [-5.646, 4.245, 19.79], [-3.23, -1.83, 20.545], [-6.448, -4.599, 20.655], [-4.003, 2.376, 20.641], [-7.27, -0.434, 20.656], [-2.397, 0.538, 21.548], [-5.637, -2.328, 21.616], [-3.185, 4.73, 21.527], [-6.478, 1.924, 21.439]]}, "structure_relaxed_in_r2scan": {"lattice_angstrom": [[-1.619, 8.415, 0.0], [-6.478, -5.61, 0.0], [-1.377, 0.622, 37.926]], "species": ["Rh", "Rh", "Rh", "Rh", "Ga", "Ga", "Ga", "Ga", "Rh", "Rh", "Rh", "Rh", "Ga", "Ga", "Ga", "Ga", "Ga", "O", "O", "O", "O", "O", "O", "O", "Zn", "Zn", "Zn", "Zn", "Zn", "Zn", "Zn", "O", "O", "O", "O", "O", "O", "O", "Zn", "Zn", "Zn", "Zn", "Zn", "Zn", "Zn", "O", "O", "O", "O", "O", "O", "O", "Zn", "Zn", "Zn", "Zn", "Zn", "Zn", "Zn", "O", "O", "O", "O", "O", "O", "O", "Zn", "Zn", "Zn", "Zn", "Zn", "Zn", "Zn", "O", "O", "O", "O", "O", "O", "O", "Zn", "Zn", "Zn", "Zn", "Zn", "Zn", "Zn", "O", "O", "O", "O", "O", "O", "O", "Zn", "Zn", "Zn", "Zn", "Zn", "Zn", "Zn", "O", "O", "O", "O", "O", "O", "O", "Zn", "Zn", "Zn", "Zn", "Zn", "Zn", "Zn", "Zn", "O", "O", "O", "O", "O", "O", "Zn", "Zn", "O", "Zn", "Zn", "Zn", "Zn", "O", "Zn", "O", "O", "O", "O", "O", "Zn", "Zn", "Zn", "Zn", "O", "Zn", "Zn", "Rh", "Ga", "Ga", "Ga", "Ga", "Rh", "Rh", "Rh", "Rh", "Ga", "Ga", "Ga", "Ga", "Rh", "Rh", "Rh", "Rh", "Ga", "Ga", "Ga", "Ga", "Rh", "Rh", "Rh", "Rh", "Ga", "Ga", "Ga", "Ga", "Rh", "Rh", "Rh", "Rh", "Ga", "Ga", "Ga", "Ga", "Rh", "Rh", "Rh", "Rh", "Ga", "Ga", "Ga", "Ga"], "cartesian_positions_angstrom": [[-3.493, -0.601, -15.669], [-4.234, 3.583, -15.633], [-7.528, 0.876, -15.644], [-6.66, -3.402, -15.532], [-3.428, 6.033, -14.911], [-2.708, 1.778, -14.672], [-5.795, -1.23, -14.575], [-6.776, 3.164, -14.362], [-5.108, 1.185, -13.999], [-1.843, 4.188, -13.88], [-1.152, -0.035, -13.859], [-3.94, -2.95, -13.776], [-4.598, 3.257, -12.757], [-3.419, -0.285, -12.78], [-6.865, 0.199, -12.627], [-1.18, 2.202, -12.572], [-3.292, 5.754, -12.478], [-4.77, 2.909, -10.835], [-3.314, -0.054, -10.834], [-6.566, 0.026, -10.752], [-4.892, -2.781, -10.735], [-1.554, 2.66, -10.731], [-8.068, 2.792, -10.597], [-3.245, 5.64, -10.604], [-6.432, 1.946, -10.164], [-3.261, 1.818, -10.158], [-4.936, -0.976, -10.138], [-1.639, 4.558, -10.115], [-4.955, 4.755, -10.071], [-1.598, -0.83, -10.094], [-6.341, -3.813, -10.031], [-3.244, 1.861, -8.191], [-6.438, 1.864, -8.166], [-4.872, -0.921, -8.157], [-1.625, 4.647, -8.155], [-4.862, 4.675, -8.108], [-1.64, -0.925, -8.113], [-6.464, -3.736, -8.056], [-8.076, 2.782, -7.531], [-3.232, 5.614, -7.522], [-6.492, 0.004, -7.527], [-4.846, 2.803, -7.504], [-3.259, 0.003, -7.505], [-1.628, 2.78, -7.504], [-4.853, -2.778, -7.482], [-4.854, -2.797, -5.509], [-6.483, 0.0, -5.546], [-3.244, 0.003, -5.531], [-4.855, 2.803, -5.531], [0.004, -0.009, -5.539], [-1.625, 2.802, -5.528], [-3.234, 5.609, -5.539], [-6.477, -3.748, -4.914], [-1.62, 4.673, -4.908], [-4.865, -0.926, -4.903], [-6.477, 1.868, -4.908], [-1.618, -0.934, -4.913], [-3.24, 1.869, -4.899], [-4.852, 4.676, -4.907], [-6.478, -3.74, -2.929], [-1.619, 4.675, -2.929], [-4.858, -0.935, -2.929], [-6.478, 1.87, -2.929], [-1.619, -0.935, -2.929], [-3.239, 1.87, -2.929], [-4.858, 4.675, -2.929], [-4.858, -2.805, -2.296], [-6.478, 0.0, -2.296], [-3.239, 0.0, -2.296], [-4.858, 2.805, -2.296], [0.0, 0.0, -2.296], [-1.619, 2.805, -2.296], [-3.239, 5.61, -2.296], [-4.858, -2.805, -0.316], [-6.478, 0.0, -0.316], [-3.239, 0.0, -0.316], [-4.858, 2.805, -0.316], [0.0, 0.0, -0.316], [-1.619, 2.805, -0.316], [-3.239, 5.61, -0.316], [-6.478, -3.74, 0.316], [-1.619, 4.675, 0.316], [-4.858, -0.935, 0.316], [-6.478, 1.87, 0.316], [-1.619, -0.935, 0.316], [-3.239, 1.87, 0.316], [-4.858, 4.675, 0.316], [-6.478, -3.74, 2.296], [-1.619, 4.675, 2.296], [-4.858, -0.935, 2.296], [-6.478, 1.87, 2.296], [-1.619, -0.935, 2.296], [-3.239, 1.87, 2.296], [-4.858, 4.675, 2.296], [-4.858, -2.805, 2.929], [-6.478, 0.0, 2.929], [-3.239, 0.0, 2.929], [-4.858, 2.805, 2.929], [0.0, 0.0, 2.929], [-1.619, 2.805, 2.929], [-3.239, 5.61, 2.929], [-4.85, -2.804, 4.905], [-6.467, 0.011, 4.9], [-3.241, -0.002, 4.904], [-4.867, 2.81, 4.901], [0.005, -0.01, 4.901], [-1.617, 2.807, 4.924], [-3.238, 5.618, 4.906], [-6.459, -3.755, 5.518], [-1.61, 4.699, 5.518], [-4.862, -0.936, 5.535], [-6.475, 1.872, 5.554], [-1.618, -0.925, 5.535], [-3.26, 1.866, 5.519], [-4.851, 4.673, 5.535], [-1.61, 8.39, 8.192], [-1.622, -0.904, 7.511], [-4.832, 4.669, 7.511], [-6.472, 1.874, 7.528], [-1.598, 4.726, 7.498], [-3.284, 1.864, 7.499], [-4.873, -0.946, 7.51], [-1.617, 2.81, 7.929], [-4.831, -2.812, 8.13], [-6.442, -3.772, 7.5], [-3.26, -0.009, 8.136], [-6.45, 0.023, 8.197], [-4.88, 2.818, 8.198], [-3.235, 5.64, 8.124], [-1.62, 2.812, 9.881], [-6.481, -3.7, 10.623], [-3.312, -0.02, 10.12], [-4.798, -2.845, 10.113], [-6.43, 0.031, 10.184], [-3.221, 5.694, 10.107], [-4.887, 2.84, 10.188], [-4.897, -1.014, 10.875], [-3.201, 1.861, 10.644], [-1.642, 4.668, 10.633], [-4.765, 4.7, 10.847], [-6.475, -5.647, 10.181], [-1.666, -0.854, 10.847], [-6.471, 1.882, 11.098], [-1.597, 2.838, 12.48], [-6.455, -4.645, 13.018], [-4.04, 2.409, 13.011], [-7.247, -0.424, 13.008], [-3.214, -1.826, 12.963], [-2.398, 0.407, 13.813], [-6.455, 1.907, 13.779], [-3.305, 4.758, 13.814], [-5.563, -2.242, 13.808], [-2.382, 7.042, 14.504], [-4.839, 0.065, 14.498], [-5.665, 4.235, 14.495], [-1.593, 2.849, 14.808], [-6.417, -4.632, 15.577], [-4.041, 2.346, 15.57], [-7.28, -0.39, 15.578], [-3.22, -1.828, 15.528], [-6.453, 1.913, 16.342], [-3.232, 4.721, 16.332], [-5.632, -2.284, 16.336], [-2.399, 0.487, 16.335], [-1.594, 2.847, 17.274], [-4.833, 0.03, 17.234], [-2.418, 7.062, 17.238], [-5.634, 4.255, 17.236], [-7.267, -0.426, 18.106], [-4.023, 2.377, 18.093], [-6.451, -4.632, 18.109], [-3.214, -1.827, 18.043], [-2.399, 0.522, 18.934], [-5.661, -2.294, 18.933], [-3.207, 4.707, 18.922], [-6.453, 1.905, 18.918], [-1.584, 2.85, 19.857], [-4.836, 0.034, 19.781], [-2.408, 7.061, 19.795], [-5.638, 4.246, 19.791], [-3.222, -1.842, 20.541], [-6.439, -4.611, 20.645], [-4.0, 2.372, 20.63], [-7.284, -0.432, 20.653], [-2.4, 0.529, 21.542], [-5.634, -2.335, 21.592], [-3.191, 4.721, 21.528], [-6.48, 1.92, 21.469]]}}, {"contact_face": "(100)", "contact_strains_percent": [-5.6, -6.6], "area_angstrom2": 63.6, "formula": "Ga36O63Rh32Zn63", "electron_barrier_eV": -0.79, "hole_barrier_eV": 3.29, "interface_energy_J_per_m2": 1.51, "rough_electron_barrier_at_the_opposite_face_eV": -0.14, "k_mesh": [6, 2, 1], "largest_force_eV_per_angstrom": 0.046, "relaxation_settled": true, "thickest_mixed_layer_angstrom": 0.0, "contact_atoms": 68, "contact_atoms_over_3.6_angstrom_from_the_semiconductors": 45, "structure_from_the_learned_potential": {"lattice_angstrom": [[0.0, 5.61, 0.0], [-11.336, -2.805, 0.0], [-4.865, -2.617, 37.694]], "species": ["Ga", "Ga", "Ga", "Ga", "Ga", "Ga", "Ga", "Ga", "Rh", "Rh", "Rh", "Rh", "Rh", "Rh", "Rh", "Rh", "Ga", "Ga", "Ga", "Ga", "Ga", "Ga", "Ga", "O", "O", "O", "O", "O", "O", "O", "Zn", "Zn", "Zn", "Zn", "Zn", "Zn", "Zn", "O", "O", "O", "O", "O", "O", "O", "Zn", "Zn", "Zn", "Zn", "Zn", "Zn", "Zn", "O", "O", "O", "O", "O", "O", "O", "Zn", "Zn", "Zn", "Zn", "Zn", "Zn", "Zn", "O", "O", "O", "O", "O", "O", "O", "Zn", "Zn", "Zn", "Zn", "Zn", "Zn", "Zn", "O", "O", "O", "O", "O", "O", "O", "Zn", "Zn", "Zn", "Zn", "Zn", "Zn", "Zn", "O", "O", "O", "O", "O", "O", "O", "Zn", "Zn", "Zn", "Zn", "Zn", "Zn", "Zn", "O", "O", "O", "O", "O", "O", "O", "Zn", "Zn", "Zn", "Zn", "Zn", "Zn", "Zn", "Zn", "Zn", "Zn", "Zn", "Zn", "O", "O", "O", "O", "O", "O", "O", "Zn", "Zn", "Zn", "Zn", "Zn", "Zn", "O", "O", "O", "O", "O", "O", "O", "Zn", "Zn", "Zn", "Ga", "Ga", "Ga", "Ga", "Ga", "Rh", "Rh", "Rh", "Rh", "Rh", "Rh", "Rh", "Rh", "Ga", "Ga", "Ga", "Ga", "Ga", "Ga", "Ga", "Ga", "Rh", "Rh", "Rh", "Rh", "Rh", "Rh", "Rh", "Rh", "Ga", "Ga", "Ga", "Ga", "Ga", "Ga", "Ga", "Ga", "Rh", "Rh", "Rh", "Rh", "Rh", "Rh", "Rh", "Rh"], "cartesian_positions_angstrom": [[-8.092, 2.847, -16.009], [-5.233, 2.85, -15.921], [-10.952, 2.849, -15.922], [-10.957, 0.039, -15.91], [-5.227, 0.04, -15.909], [-8.092, 0.04, -15.928], [-2.434, 2.848, -15.849], [-2.415, 0.044, -15.849], [-6.681, 1.459, -14.379], [-9.504, 1.459, -14.378], [-9.504, -1.383, -14.363], [-6.683, -1.382, -14.362], [-3.854, 4.25, -14.15], [-0.995, 4.247, -14.152], [-0.998, 1.445, -14.15], [-3.856, 1.442, -14.15], [-8.094, 2.825, -12.826], [-10.907, 2.85, -12.722], [-5.282, 2.851, -12.721], [-10.518, 0.05, -12.714], [-5.666, 0.051, -12.713], [-2.552, 0.048, -12.639], [-2.299, 2.853, -12.639], [-8.094, 2.818, -10.873], [-9.853, 0.006, -10.858], [-6.333, 0.006, -10.858], [-11.248, 2.806, -10.801], [-4.94, 2.807, -10.8], [-1.763, 2.802, -10.759], [-3.088, -0.004, -10.758], [-8.095, -0.873, -10.3], [-0.101, 1.852, -10.102], [-4.752, -0.953, -10.1], [-9.656, 1.841, -10.108], [-6.533, 1.841, -10.109], [-3.353, 1.834, -10.057], [-1.5, 4.638, -10.055], [-8.094, -0.913, -8.311], [-0.013, 1.867, -8.166], [-4.84, -0.938, -8.163], [-6.491, 1.871, -8.175], [-9.698, 1.871, -8.173], [-3.261, 1.861, -8.127], [-1.592, 4.666, -8.125], [-6.493, -0.012, -7.535], [-9.697, -0.012, -7.535], [-8.095, 2.854, -7.531], [-1.629, 2.79, -7.474], [-4.883, 2.804, -7.479], [-11.307, 2.805, -7.479], [-3.226, -0.014, -7.474], [-9.708, -0.0, -5.579], [-6.485, -0.0, -5.579], [-8.097, 2.818, -5.577], [-3.239, -0.002, -5.531], [-4.868, 2.806, -5.536], [0.01, 0.002, -5.535], [-1.619, 2.803, -5.532], [0.011, 1.875, -4.889], [-8.097, -0.933, -4.89], [-9.703, 1.865, -4.896], [-4.87, -0.93, -4.89], [-6.491, 1.865, -4.896], [-1.614, 4.676, -4.885], [-3.244, 1.871, -4.885], [0.0, 1.87, -2.929], [-8.097, -0.935, -2.929], [-9.716, 1.87, -2.929], [-4.858, -0.935, -2.929], [-6.478, 1.87, -2.929], [-1.619, 4.675, -2.929], [-3.239, 1.87, -2.929], [-9.716, 0.0, -2.296], [-6.478, 0.0, -2.296], [-8.097, 2.805, -2.296], [-3.239, 0.0, -2.296], [-4.858, 2.805, -2.296], [0.0, 0.0, -2.296], [-1.619, 2.805, -2.296], [-9.716, 0.0, -0.316], [-6.478, 0.0, -0.316], [-8.097, 2.805, -0.316], [-3.239, 0.0, -0.316], [-4.858, 2.805, -0.316], [0.0, 0.0, -0.316], [-1.619, 2.805, -0.316], [0.0, 1.87, 0.316], [-8.097, -0.935, 0.316], [-9.716, 1.87, 0.316], [-4.858, -0.935, 0.316], [-6.478, 1.87, 0.316], [-1.619, 4.675, 0.316], [-3.239, 1.87, 0.316], [0.0, 1.87, 2.296], [-8.097, -0.935, 2.296], [-9.716, 1.87, 2.296], [-4.858, -0.935, 2.296], [-6.478, 1.87, 2.296], [-1.619, 4.675, 2.296], [-3.239, 1.87, 2.296], [-9.716, 0.0, 2.929], [-6.478, 0.0, 2.929], [-8.097, 2.805, 2.929], [-3.239, 0.0, 2.929], [-4.858, 2.805, 2.929], [0.0, 0.0, 2.929], [-1.619, 2.805, 2.929], [-9.728, -0.01, 4.955], [-6.493, -0.0, 4.944], [-8.084, 2.805, 4.944], [-3.235, 0.012, 4.909], [-4.85, 2.795, 4.956], [-0.007, 0.012, 4.909], [-1.621, 2.802, 4.958], [-0.01, 1.848, 5.539], [-8.106, -0.941, 5.514], [-9.733, 1.883, 5.452], [-4.846, -0.922, 5.452], [-6.473, 1.863, 5.514], [-1.622, 4.693, 5.481], [-3.231, 1.848, 5.538], [-1.621, 2.878, 7.941], [-4.821, 2.879, 7.955], [-9.758, 0.074, 7.958], [-6.434, -0.069, 8.063], [-8.148, 2.739, 8.061], [-4.82, -0.892, 7.453], [-9.758, 1.912, 7.454], [-1.621, 4.725, 7.468], [-6.457, 1.857, 7.582], [-3.227, 1.824, 7.592], [-8.122, -0.947, 7.58], [-0.015, 1.824, 7.592], [-3.221, -0.117, 8.274], [-0.021, 5.493, 8.275], [-3.135, 1.929, 10.108], [-0.111, 1.928, 10.113], [-6.243, 1.869, 10.09], [-8.343, -0.938, 10.105], [-3.212, 0.068, 10.219], [-0.036, 0.067, 10.219], [-1.623, 3.072, 10.035], [-4.733, 2.994, 10.048], [-9.852, 0.191, 10.046], [-7.93, 2.833, 10.104], [-6.657, 0.029, 10.106], [-1.623, 0.098, 11.718], [-4.382, 0.126, 11.873], [-10.198, 2.931, 11.873], [-4.492, 3.122, 12.052], [-10.088, 0.322, 12.05], [-1.622, 3.121, 12.06], [-7.412, 2.982, 12.108], [-7.162, 0.181, 12.107], [-3.025, 4.448, 13.631], [-3.022, 1.63, 13.459], [-0.218, 1.63, 13.458], [-0.217, 4.448, 13.631], [-5.856, -1.189, 13.639], [-8.722, 1.616, 13.64], [-8.738, -1.18, 13.476], [-5.838, 1.624, 13.484], [-1.621, 3.004, 15.211], [-1.621, 0.271, 15.203], [-4.411, 3.004, 15.219], [-10.166, 0.198, 15.219], [-4.431, 0.26, 15.208], [-10.146, -2.544, 15.205], [-7.284, 3.03, 15.216], [-7.295, 0.224, 15.216], [-3.037, 4.439, 16.849], [-5.876, -1.174, 16.826], [-8.713, -1.173, 16.841], [-0.208, 1.633, 16.893], [-3.034, 1.633, 16.893], [-5.866, 1.632, 16.839], [-8.703, 1.632, 16.825], [-0.205, 4.439, 16.848], [-1.621, 3.045, 18.505], [-4.48, 3.041, 18.497], [-7.291, 3.035, 18.492], [-10.098, -2.58, 18.492], [-1.621, 0.222, 18.504], [-4.48, 0.225, 18.492], [-7.288, 0.231, 18.491], [-10.098, 0.237, 18.498], [-3.055, 4.44, 20.118], [-5.888, -1.172, 20.159], [-8.688, -1.174, 20.171], [-0.186, 1.628, 20.118], [-3.058, 1.628, 20.118], [-5.891, 1.63, 20.17], [-8.691, 1.633, 20.16], [-0.188, 4.44, 20.119]]}, "structure_relaxed_in_r2scan": {"lattice_angstrom": [[0.0, 5.61, 0.0], [-11.336, -2.805, 0.0], [-4.864, -2.613, 37.778]], "species": ["Ga", "Ga", "Ga", "Ga", "Ga", "Ga", "Ga", "Ga", "Rh", "Rh", "Rh", "Rh", "Rh", "Rh", "Rh", "Rh", "Ga", "Ga", "Ga", "Ga", "Ga", "Ga", "Ga", "O", "O", "O", "O", "O", "O", "O", "Zn", "Zn", "Zn", "Zn", "Zn", "Zn", "Zn", "O", "O", "O", "O", "O", "O", "O", "Zn", "Zn", "Zn", "Zn", "Zn", "Zn", "Zn", "O", "O", "O", "O", "O", "O", "O", "Zn", "Zn", "Zn", "Zn", "Zn", "Zn", "Zn", "O", "O", "O", "O", "O", "O", "O", "Zn", "Zn", "Zn", "Zn", "Zn", "Zn", "Zn", "O", "O", "O", "O", "O", "O", "O", "Zn", "Zn", "Zn", "Zn", "Zn", "Zn", "Zn", "O", "O", "O", "O", "O", "O", "O", "Zn", "Zn", "Zn", "Zn", "Zn", "Zn", "Zn", "O", "O", "O", "O", "O", "O", "O", "Zn", "Zn", "Zn", "Zn", "Zn", "Zn", "Zn", "Zn", "Zn", "Zn", "Zn", "Zn", "O", "O", "O", "O", "O", "O", "O", "Zn", "Zn", "Zn", "Zn", "Zn", "Zn", "O", "O", "O", "O", "O", "O", "O", "Zn", "Zn", "Zn", "Ga", "Ga", "Ga", "Ga", "Ga", "Rh", "Rh", "Rh", "Rh", "Rh", "Rh", "Rh", "Rh", "Ga", "Ga", "Ga", "Ga", "Ga", "Ga", "Ga", "Ga", "Rh", "Rh", "Rh", "Rh", "Rh", "Rh", "Rh", "Rh", "Ga", "Ga", "Ga", "Ga", "Ga", "Ga", "Ga", "Ga", "Rh", "Rh", "Rh", "Rh", "Rh", "Rh", "Rh", "Rh"], "cartesian_positions_angstrom": [[-8.094, 2.847, -16.036], [-5.226, 2.847, -15.948], [-10.96, 2.848, -15.947], [-10.97, 0.033, -15.927], [-5.216, 0.034, -15.929], [-8.093, 0.033, -15.929], [-2.437, 2.844, -15.868], [-2.414, 0.04, -15.87], [-6.676, 1.463, -14.389], [-9.511, 1.464, -14.388], [-9.506, -1.392, -14.374], [-6.679, -1.392, -14.374], [-3.854, 4.25, -14.155], [-1.001, 4.249, -14.154], [-0.995, 1.445, -14.155], [-3.85, 1.442, -14.155], [-8.093, 2.815, -12.832], [-10.916, 2.844, -12.728], [-5.27, 2.844, -12.729], [-10.488, 0.044, -12.719], [-5.699, 0.047, -12.718], [-2.563, 0.045, -12.646], [-2.288, 2.848, -12.647], [-8.094, 2.814, -10.878], [-9.856, 0.008, -10.852], [-6.334, 0.007, -10.851], [-11.243, 2.809, -10.796], [-4.945, 2.81, -10.796], [-1.771, 2.807, -10.754], [-3.082, 0.0, -10.753], [-8.095, -0.876, -10.312], [-0.106, 1.853, -10.1], [-4.748, -0.951, -10.099], [-9.656, 1.846, -10.104], [-6.533, 1.846, -10.104], [-3.356, 1.837, -10.056], [-1.497, 4.642, -10.054], [-8.096, -0.917, -8.316], [-0.017, 1.866, -8.164], [-4.838, -0.939, -8.164], [-6.493, 1.87, -8.169], [-9.698, 1.87, -8.169], [-3.265, 1.861, -8.125], [-1.59, 4.666, -8.124], [-6.494, -0.015, -7.543], [-9.697, -0.015, -7.543], [-8.095, 2.855, -7.534], [-1.632, 2.791, -7.478], [-4.886, 2.805, -7.48], [-11.305, 2.805, -7.48], [-3.224, -0.014, -7.478], [-9.709, -0.003, -5.575], [-6.484, -0.003, -5.575], [-8.097, 2.817, -5.569], [-3.238, -0.004, -5.525], [-4.868, 2.805, -5.528], [0.01, 0.0, -5.528], [-1.619, 2.8, -5.525], [0.012, 1.875, -4.896], [-8.097, -0.933, -4.898], [-9.702, 1.863, -4.903], [-4.87, -0.93, -4.897], [-6.491, 1.863, -4.903], [-1.613, 4.675, -4.892], [-3.244, 1.87, -4.892], [0.0, 1.87, -2.929], [-8.097, -0.935, -2.929], [-9.716, 1.87, -2.929], [-4.858, -0.935, -2.929], [-6.478, 1.87, -2.929], [-1.619, 4.675, -2.929], [-3.239, 1.87, -2.929], [-9.716, 0.0, -2.296], [-6.478, 0.0, -2.296], [-8.097, 2.805, -2.296], [-3.239, 0.0, -2.296], [-4.858, 2.805, -2.296], [0.0, 0.0, -2.296], [-1.619, 2.805, -2.296], [-9.716, 0.0, -0.316], [-6.478, 0.0, -0.316], [-8.097, 2.805, -0.316], [-3.239, 0.0, -0.316], [-4.858, 2.805, -0.316], [0.0, 0.0, -0.316], [-1.619, 2.805, -0.316], [0.0, 1.87, 0.316], [-8.097, -0.935, 0.316], [-9.716, 1.87, 0.316], [-4.858, -0.935, 0.316], [-6.478, 1.87, 0.316], [-1.619, 4.675, 0.316], [-3.239, 1.87, 0.316], [0.0, 1.87, 2.296], [-8.097, -0.935, 2.296], [-9.716, 1.87, 2.296], [-4.858, -0.935, 2.296], [-6.478, 1.87, 2.296], [-1.619, 4.675, 2.296], [-3.239, 1.87, 2.296], [-9.716, 0.0, 2.929], [-6.478, 0.0, 2.929], [-8.097, 2.805, 2.929], [-3.239, 0.0, 2.929], [-4.858, 2.805, 2.929], [0.0, 0.0, 2.929], [-1.619, 2.805, 2.929], [-9.729, -0.012, 4.943], [-6.496, 0.002, 4.934], [-8.081, 2.807, 4.934], [-3.233, 0.014, 4.895], [-4.848, 2.792, 4.944], [-0.008, 0.014, 4.895], [-1.62, 2.801, 4.945], [-0.012, 1.847, 5.55], [-8.107, -0.939, 5.525], [-9.733, 1.885, 5.449], [-4.844, -0.92, 5.449], [-6.47, 1.866, 5.526], [-1.62, 4.695, 5.483], [-3.228, 1.846, 5.549], [-1.62, 2.887, 7.956], [-4.805, 2.892, 7.961], [-9.772, 0.086, 7.963], [-6.426, -0.073, 8.06], [-8.156, 2.735, 8.058], [-4.812, -0.883, 7.439], [-9.768, 1.921, 7.439], [-1.622, 4.732, 7.46], [-6.453, 1.863, 7.592], [-3.222, 1.823, 7.591], [-8.127, -0.942, 7.588], [-0.02, 1.823, 7.591], [-3.217, -0.116, 8.281], [-0.026, 5.494, 8.281], [-3.14, 1.923, 10.122], [-0.104, 1.923, 10.125], [-6.255, 1.872, 10.049], [-8.329, -0.934, 10.062], [-3.215, 0.06, 10.22], [-0.031, 0.059, 10.22], [-1.622, 3.066, 10.025], [-4.738, 2.992, 10.035], [-9.842, 0.188, 10.036], [-7.943, 2.83, 10.097], [-6.64, 0.026, 10.098], [-1.622, 0.103, 11.732], [-4.386, 0.119, 11.885], [-10.194, 2.925, 11.884], [-4.507, 3.13, 12.054], [-10.073, 0.327, 12.055], [-1.622, 3.133, 12.059], [-7.422, 2.963, 12.116], [-7.153, 0.16, 12.117], [-3.026, 4.448, 13.636], [-3.027, 1.634, 13.425], [-0.216, 1.634, 13.424], [-0.216, 4.447, 13.637], [-5.854, -1.193, 13.677], [-8.725, 1.614, 13.677], [-8.73, -1.18, 13.468], [-5.847, 1.625, 13.473], [-1.621, 2.997, 15.231], [-1.622, 0.28, 15.2], [-4.403, 2.993, 15.239], [-10.175, 0.188, 15.238], [-4.425, 0.268, 15.211], [-10.153, -2.535, 15.21], [-7.282, 3.027, 15.24], [-7.297, 0.222, 15.239], [-3.04, 4.442, 16.87], [-5.875, -1.175, 16.84], [-8.719, -1.176, 16.85], [-0.211, 1.633, 16.924], [-3.031, 1.632, 16.924], [-5.859, 1.628, 16.848], [-8.704, 1.63, 16.838], [-0.205, 4.443, 16.868], [-1.622, 3.041, 18.545], [-4.482, 3.033, 18.536], [-7.284, 3.033, 18.525], [-10.088, -2.575, 18.531], [-1.622, 0.225, 18.548], [-4.491, 0.231, 18.532], [-7.294, 0.228, 18.524], [-10.098, 0.229, 18.536], [-3.057, 4.442, 20.167], [-5.888, -1.172, 20.205], [-8.685, -1.175, 20.235], [-0.184, 1.626, 20.19], [-3.057, 1.625, 20.192], [-5.893, 1.632, 20.239], [-8.692, 1.631, 20.204], [-0.189, 4.443, 20.166]]}}], "notes_on_the_results": {"notes": ["at electron barriers under 0.37 eV the Fermi level is inside r²SCAN's own conduction band, whose electrons may hold the barrier up", "the search could add or remove atoms at the chemical potentials given, as if from a reservoir, and the interface energy includes what that gained; had the two crystals been their only source, with pure elements left over, the same cells would give 1.87 J/m², or less if those elements reacted in turn"]}, "run_times": ["structure search with the learned potential PET-MAD, 4 runs (106 to 194 atoms): 454 to 875 s each on 16 vCPUs (AMD EPYC, Intel Xeon).", "r²SCAN relaxation in our DFT code, 2 runs (188 to 194 atoms): 281 to 303 s each on 16 vCPUs (AMD EPYC, Intel Xeon).", "r²SCAN single point in our DFT code (188 atoms): 1,661 s on 16 vCPUs (AMD EPYC).", "r²SCAN single point in our DFT code (194 atoms): 247 s on 16 vCPUs (AMD EPYC)."]}